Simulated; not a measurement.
{"formula": "Ba2Ni3F10", "space_group": "C2/m", "property": "effective masses", "method": {"name": "r²SCAN+U without spin–orbit coupling or phonons, as the bare bands' conductivity masses, averaged over each edge's carriers at 300 K", "program": "The DFT code and BoltzTraP2 26.3.1"}, "notes": ["A carrier's mass is the harmonic mean over directions.", "The distance to the next band is the least at one k-point, among the states within 0.1 eV of the edge.", "The moments are held in their order, which a real crystal may have lost at 300 K. Another order, even of nearly the same energy, can halve or double a heavy mass.", "Values are capped at 50 mₑ. A heavier mass is only rough, and the interpolation's noise can make it far too light.", "These masses can depend strongly on the U, and with the same U two codes differed by a quarter in one of our tests. Real carriers in such a crystal may hop as small polarons, which are left out.", "The remaining notes are on the crystal's structure and ground state.", "In our tests on five chlorides and bromides, the gap in r²SCAN with a U was up to 1.5 eV too narrow. We have tested no fluoride, whose gap may be several eV too narrow.", "r²SCAN+U can choose the wrong magnetic order, or give one to a crystal that really has none."], "caution": "Some of these results are doubtful; see the notes after them.", "structure": {"cell": {"a": 18.574, "b": 5.948, "c": 7.811, "beta": 111.76}, "sites": [["Ba", "4i", 0.1146, 0, 0.7213], ["Ba", "4i", 0.2181, 0, 0.3145], ["Ni", "4g", 0, 0.2465, 0], ["Ni", "4i", 0.3225, 0, 0.9811], ["Ni", "4i", 0.4258, 0, 0.5398], ["F", "4e", 0.25, 0.25, 0], ["F", "4h", 0, 0.2729, 0.5], ["F", "4i", 0.0171, 0, 0.1839], ["F", "4i", 0.2631, 0, 0.7155], ["F", "4i", 0.3669, 0, 0.2565], ["F", "4i", 0.4798, 0, 0.8155], ["F", "8j", 0.1119, 0.2408, 0.0293], ["F", "8j", 0.1492, 0.2609, 0.4741]], "relaxed_in": "r²SCAN+U (U = 2.4 eV on Ni)", "starting_structure": "a measured one from the Crystallography Open Database"}, "values": {"electron_mass_mₑ": 14, "electron_masses_by_direction_mₑ": {"along b": 6.0, "at 25° from [101]": 30, "at 22° from [10−1]": 47}, "electron_density_of_states_mass_mₑ": 9.5, "effective_density_of_conduction_states_at_300_K_per_cm3": 7.4e+20, "distance_to_the_next_conduction_band_of_its_spin_eV": 0.0, "hole_mass_mₑ": 7.1, "hole_masses_by_direction_mₑ": {"along b": 2.4, "at 22° from [101]": "over 50", "at 25° from [10−1]": "over 50"}, "hole_density_of_states_mass_mₑ": 7.3, "effective_density_of_valence_states_at_300_K_per_cm3": 4.9e+20, "distance_to_the_next_valence_band_of_its_spin_eV": 0.01}, "ground_state": {"method": "r²SCAN+U", "program": "dft", "energy_above_hull_meV_per_atom": 0, "magnetic_order": "antiferromagnetic"}, "notes_on_the_results": {"notes": ["Holes: 2.40 mₑ along b, 270 at 22° from [101] and over 1400 at 25° from [10−1], with a harmonic mean of 7.11. Their density-of-states mass, with all bands and valleys, is 7.26 mₑ. At the edge's own wavevector, the next band of its spin lies 0.07 eV lower. Among the states within 0.1 eV of the edge, that vertical distance falls to about 0.01 eV.", "The magnetic cell is twice as large as the crystal's primitive cell. That folds the bands, so the next band can be the same one, brought from another wavevector."], "on_the_method": {"known_error": "We have no test on magnets or on bands as narrow as its electrons' and holes', whose masses depend strongly on the functional and the U, and whose real carriers often hop as small polarons."}}, "run_times": {"this_property": ["r²SCAN+U single point with band energies, 10 runs (60 atoms, 64 k-points, spin-polarised): from 55 s (bands at 1 k-point) to 4.6 min (bands at 104 k-points) on 16 vCPUs (AMD EPYC), summing to 33 min.", "BoltzTraP2, band interpolation and Boltzmann transport (60 atoms, 66 bands, 145 irreducible k-points): 11 s on 4 vCPUs (AMD EPYC).", "Together these used 8.9 vCPU-hours."]}}